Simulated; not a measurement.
{"material": "amorphous Al₀.₅Hf₀.₅O₁.₂₇N₀.₃₂ on InSb", "family": "amorphous insulators on silicon, germanium and other cubic channels", "design": {"channel": "InSb", "host": "Al", "guest": "Hf", "share": 0.5, "nitrogen": 0.2}, "what": "one periodic stack of amorphous Al₀.₅Hf₀.₅O₁.₂₇N₀.₃₂ and InSb(001), with two interfaces", "formula": "Al38Hf38In48N26O106Sb40", "method": "A stack is periodic, with two abrupt interfaces on InSb(001), and has no native oxide, interlayer, hydrogen or fixed charge. Both of the channel's faces end in In. The insulator has just enough extra anions to take the electrons of the faces' cut bonds. The insulator was melted and quenched between the faces by the learned potential PET-MAD, with every mass set to 25 u, under restraints that keep the channel whole, its back bonds free of anions, the anions apart and the film unpolarised. Then r²SCAN relaxed it for up to about eight steps at one k-point, with the channel's inner planes held, and lined up the two sides by the potentials at their atoms. The insulator's edges are medians over 6 cells of the glass alone, which PET-MAD quenched and r²SCAN relaxed. They are from PBE0 with 1/ε∞ of exact exchange, in one snapshot of PET-MAD's zero-point and 300 K vibrations. The channel's edges are HSE06's at r²SCAN's lattice, with the valence edge raised as spin–orbit coupling raises r²SCAN's. The code is our DFT code, but for the channel's lattice and spin–orbit shift and the glass's ε∞, which are VASP's.", "check_against_measurements": {"summary": "This method failed its check, against internal photoemission from one group on 12 channels and photoemission from seven groups on silicon. Between channels, a change in the insulator's conduction edge over the channel's valence edge was 0.68 eV off (root mean square), where 0.5 was allowed and predicting no change gives 0.70. A change of insulator was 0.69 eV off for electrons, against 0.64, and 0.87 for holes, against 0.92. Without silica, both were about twice as far off as predicting no change. Against internal photoemission, the conduction edges of insulators other than silica lay 0.5 eV too low on silicon, on average, and 0.5 eV too high on germanium. Barriers for holes were 0.7 eV too high on average, and Al₂O₃'s and HfO₂'s on silicon 0.9 to 2.3 eV too high. Nine of the alloy channels weren't compared, SiGe among them. The channel's gap, which the barrier for electrons subtracts, is unchecked, as are the density, the permittivity and the bonds.", "properties": {}}, "caveats": ["The potential feels no long-range field, and it sets where the ions near the interface end up, and so the interface's dipole. Melting eight pairs again in r²SCAN moved their mean barriers by up to 0.7 eV, and the standard errors leave that out.", "A stack has a gap if r²SCAN gives it over 0.3 eV at its one k-point. The others are averaged in, and the mean is unsound if they are the majority.", "By our own rule, a cell is partly crystallised if its cations' strongest Bragg peak is over half a perfect crystal's. Glassy ones have 0.15 to 0.4 of it, and some lie between.", "The hybrid's gaps of these glasses can miss those of real films by about 2 eV either way. Silica's is 9.9 eV against a measured 8.9 (Afanas'ev and Stesmans, 2000)."], "caution": "Some of these results are doubtful; see the notes after them.", "against_photoemission": "This very pair wasn't compared. In the check's Al₂O₃ on InSb, the insulator's conduction edge over the channel's valence edge is 0.12 eV above one group's measured value, and the barrier for holes is 0.94 eV above what follows from that group's gap of the insulator. Nitrogen moves the valence edge, and this design may miss by another amount.", "this_stack": {"electron_barrier_ev": 3.282, "hole_barrier_ev": 2.211, "r2scan_gap_at_one_k_point_ev": 0.945}, "mean_of_all_stacks": {"electron_barrier_ev": 2.997, "hole_barrier_ev": 2.497, "percent_with_a_gap": 90.0}, "partly_crystallised": false, "strongest_bragg_peak_of_the_cations": 0.119, "mean_atom_of_the_channel_faces": {"bonds_to_insulator_anions": 2.188, "bonds_to_insulator_cations": 0.438, "bonds_along_the_face": 0.0, "share_with_under_four_bonds": 0.062}, "largest_force_left_ev_angstrom": 0.128, "quench_ps": 13.8, "structure_from_learned_potential": {"lattice_angstrom": [[13.113, 0.0, 0.0], [0.0, 13.113, 0.0], [0.0, 0.0, 33.584]], "sites_fractional": [["In", 0.9738, 0.003, 0.4802], ["In", 0.2696, 0.1845, 0.5034], ["In", 0.0085, 0.4865, 0.4743], ["In", 0.2778, 0.7928, 0.4921], ["In", 0.5287, 0.9613, 0.4813], ["In", 0.6891, 0.2573, 0.4965], ["In", 0.4988, 0.4823, 0.4764], ["In", 0.8242, 0.7717, 0.4994], ["Sb", 0.1474, 0.351, 0.4432], ["Sb", 0.3959, 0.111, 0.4424], ["Sb", 0.1276, 0.8854, 0.4409], ["Sb", 0.3707, 0.6332, 0.4439], ["Sb", 0.6309, 0.374, 0.4301], ["Sb", 0.8511, 0.1481, 0.4433], ["Sb", 0.659, 0.8441, 0.4375], ["Sb", 0.883, 0.6332, 0.4382], ["In", 0.0014, 0.2552, 0.3934], ["In", 0.2556, 0.0057, 0.3911], ["In", 0.0068, 0.756, 0.3898], ["In", 0.2406, 0.4941, 0.3923], ["In", 0.4942, 0.2446, 0.3885], ["In", 0.7504, 0.003, 0.392], ["In", 0.5029, 0.7501, 0.3915], ["In", 0.7613, 0.5133, 0.3878], ["Sb", 0.125, 0.125, 0.3416], ["Sb", 0.375, 0.375, 0.3416], ["Sb", 0.125, 0.625, 0.3416], ["Sb", 0.375, 0.875, 0.3416], ["Sb", 0.625, 0.125, 0.3416], ["Sb", 0.875, 0.375, 0.3416], ["Sb", 0.625, 0.625, 0.3416], ["Sb", 0.875, 0.875, 0.3416], ["In", 0.0, 0.0, 0.2928], ["In", 0.25, 0.25, 0.2928], ["In", 0.0, 0.5, 0.2928], ["In", 0.25, 0.75, 0.2928], ["In", 0.5, 0.0, 0.2928], ["In", 0.75, 0.25, 0.2928], ["In", 0.5, 0.5, 0.2928], ["In", 0.75, 0.75, 0.2928], ["Sb", 0.125, 0.375, 0.244], ["Sb", 0.375, 0.125, 0.244], ["Sb", 0.125, 0.875, 0.244], ["Sb", 0.375, 0.625, 0.244], ["Sb", 0.625, 0.375, 0.244], ["Sb", 0.875, 0.125, 0.244], ["Sb", 0.625, 0.875, 0.244], ["Sb", 0.875, 0.625, 0.244], ["In", 0.0, 0.25, 0.1952], ["In", 0.25, 0.0, 0.1952], ["In", 0.0, 0.75, 0.1952], ["In", 0.25, 0.5, 0.1952], ["In", 0.5, 0.25, 0.1952], ["In", 0.75, 0.0, 0.1952], ["In", 0.5, 0.75, 0.1952], ["In", 0.75, 0.5, 0.1952], ["Sb", 0.125, 0.125, 0.1464], ["Sb", 0.375, 0.375, 0.1464], ["Sb", 0.125, 0.625, 0.1464], ["Sb", 0.375, 0.875, 0.1464], ["Sb", 0.625, 0.125, 0.1464], ["Sb", 0.875, 0.375, 0.1464], ["Sb", 0.625, 0.625, 0.1464], ["Sb", 0.875, 0.875, 0.1464], ["In", 0.9949, 0.0039, 0.1005], ["In", 0.2471, 0.2548, 0.0965], ["In", 0.0061, 0.495, 0.0976], ["In", 0.2416, 0.757, 0.1014], ["In", 0.4923, 0.0119, 0.0971], ["In", 0.7542, 0.2419, 0.097], ["In", 0.5033, 0.4991, 0.1002], ["In", 0.7488, 0.7462, 0.0969], ["Sb", 0.1211, 0.3716, 0.0434], ["Sb", 0.3792, 0.1469, 0.0446], ["Sb", 0.1154, 0.8742, 0.0525], ["Sb", 0.3543, 0.6136, 0.0585], ["Sb", 0.6203, 0.3709, 0.0536], ["Sb", 0.8608, 0.0974, 0.049], ["Sb", 0.6098, 0.872, 0.0503], ["Sb", 0.8659, 0.6009, 0.0497], ["In", 0.9877, 0.2278, 0.0039], ["In", 0.2128, 0.039, 0.0154], ["In", 0.99, 0.7352, 0.0101], ["In", 0.2713, 0.4852, 0.9999], ["In", 0.4799, 0.3067, 0.9938], ["In", 0.7481, 0.9471, 0.9919], ["In", 0.4398, 0.7656, 0.0139], ["In", 0.7601, 0.454, 0.9983], ["N", 0.7673, 0.4492, 0.7629], ["O", 0.0353, 0.0344, 0.5402], ["Hf", 0.9917, 0.9012, 0.7735], ["N", 0.1763, 0.1639, 0.836], ["Al", 0.4982, 0.2201, 0.8231], ["N", 0.5232, 0.4448, 0.5366], ["O", 0.7889, 0.0823, 0.9587], ["O", 0.8314, 0.472, 0.6795], ["O", 0.1507, 0.3638, 0.5717], ["Hf", 0.8931, 0.6254, 0.6742], ["O", 0.1181, 0.2038, 0.5044], ["O", 0.5481, 0.2229, 0.5292], ["O", 0.7136, 0.9316, 0.7468], ["Al", 0.7526, 0.7922, 0.7402], ["O", 0.3418, 0.3435, 0.6729], ["Al", 0.0344, 0.3819, 0.9004], ["O", 0.0312, 0.4099, 0.8497], ["O", 0.4294, 0.5291, 0.6724], ["Al", 0.8772, 0.1098, 0.7987], ["Hf", 0.4345, 0.5711, 0.5693], ["O", 0.4772, 0.6496, 0.7415], ["O", 0.8971, 0.9748, 0.8221], ["O", 0.8415, 0.9112, 0.8979], ["O", 0.0671, 0.3785, 0.6504], ["Hf", 0.8852, 0.3766, 0.7904], ["O", 0.6787, 0.3196, 0.7031], ["Al", 0.7074, 0.0246, 0.709], ["Hf", 0.7427, 0.5663, 0.8021], ["Al", 0.4126, 0.7286, 0.929], ["O", 0.7, 0.8191, 0.5467], ["N", 0.2253, 0.7987, 0.8878], ["O", 0.4854, 0.0245, 0.5723], ["O", 0.41, 0.6011, 0.9092], ["O", 0.9446, 0.1932, 0.6416], ["N", 0.6552, 0.8988, 0.837], ["Al", 0.3335, 0.4894, 0.9193], ["Al", 0.0295, 0.5337, 0.8329], ["O", 0.221, 0.9783, 0.9559], ["N", 0.6648, 0.9808, 0.6616], ["O", 0.0583, 0.8895, 0.7197], ["N", 0.97, 0.2032, 0.8254], ["O", 0.5536, 0.0973, 0.8287], ["O", 0.2489, 0.0233, 0.7708], ["O", 0.4875, 0.8821, 0.6504], ["Al", 0.5799, 0.113, 0.5567], ["O", 0.6254, 0.6539, 0.9061], ["O", 0.4299, 0.69, 0.8348], ["Hf", 0.7231, 0.6976, 0.5853], ["O", 0.3085, 0.9336, 0.7089], ["O", 0.9573, 0.3107, 0.704], ["O", 0.3561, 0.5292, 0.7984], ["N", 0.4642, 0.2572, 0.6061], ["Al", 0.0635, 0.1975, 0.8728], ["O", 0.3292, 0.424, 0.8747], ["N", 0.5444, 0.4576, 0.8881], ["O", 0.1322, 0.548, 0.7966], ["Hf", 0.3658, 0.6875, 0.7761], ["Al", 0.4587, 0.3161, 0.5557], ["Hf", 0.991, 0.9744, 0.8725], ["O", 0.8227, 0.002, 0.586], ["O", 0.7381, 0.337, 0.5482], ["O", 0.7449, 0.2317, 0.8947], ["Al", 0.7482, 0.9465, 0.5436], ["O", 0.5935, 0.5396, 0.8144], ["O", 0.7738, 0.6984, 0.8413], ["O", 0.5964, 0.2161, 0.9726], ["O", 0.6149, 0.4191, 0.6307], ["Hf", 0.2671, 0.2816, 0.8635], ["O", 0.8405, 0.3074, 0.9883], ["Hf", 0.182, 0.8314, 0.9419], ["Hf", 0.9319, 0.7909, 0.9262], ["Al", 0.0672, 0.4287, 0.6013], ["O", 0.7521, 0.5557, 0.554], ["Al", 0.3713, 0.0816, 0.8821], ["Hf", 0.1141, 0.6451, 0.751], ["N", 0.0423, 0.5653, 0.7038], ["O", 0.6532, 0.032, 0.525], ["Hf", 0.0773, 0.8658, 0.6588], ["O", 0.0421, 0.9018, 0.9243], ["N", 0.2916, 0.9014, 0.5884], ["N", 0.3637, 0.4512, 0.5916], ["O", 0.3382, 0.3133, 0.5305], ["Al", 0.3123, 0.5485, 0.7059], ["N", 0.924, 0.4181, 0.5957], ["Al", 0.2033, 0.0294, 0.8206], ["N", 0.5191, 0.1682, 0.6754], ["Hf", 0.4656, 0.5427, 0.8438], ["O", 0.9058, 0.4464, 0.519], ["O", 0.9395, 0.0483, 0.7568], ["O", 0.6979, 0.6776, 0.7642], ["Hf", 0.1126, 0.7688, 0.8434], ["O", 0.3742, 0.0474, 0.6408], ["N", 0.0616, 0.7117, 0.9517], ["O", 0.1225, 0.1456, 0.981], ["O", 0.0218, 0.4818, 0.9324], ["Hf", 0.9188, 0.5665, 0.5626], ["Hf", 0.5786, 0.926, 0.8946], ["O", 0.868, 0.8298, 0.9802], ["O", 0.314, 0.9862, 0.8495], ["Al", 0.1763, 0.0968, 0.9356], ["O", 0.3372, 0.1473, 0.7141], ["Hf", 0.1609, 0.9988, 0.5865], ["O", 0.4737, 0.2566, 0.7753], ["O", 0.034, 0.5966, 0.5196], ["O", 0.6635, 0.5745, 0.9787], ["O", 0.9274, 0.2254, 0.5489], ["Al", 0.2418, 0.465, 0.7872], ["O", 0.363, 0.6902, 0.588], ["N", 0.8732, 0.9173, 0.518], ["Al", 0.793, 0.0334, 0.9098], ["Al", 0.9428, 0.9523, 0.5659], ["N", 0.8004, 0.1213, 0.6937], ["O", 0.193, 0.7363, 0.5439], ["Hf", 0.2018, 0.0709, 0.7083], ["O", 0.9098, 0.5335, 0.8084], ["Hf", 0.1025, 0.2487, 0.7924], ["O", 0.8522, 0.8235, 0.7783], ["O", 0.9601, 0.2707, 0.9038], ["Hf", 0.5311, 0.0387, 0.6349], ["O", 0.6858, 0.7753, 0.6304], ["Al", 0.0472, 0.1747, 0.5458], ["Al", 0.1482, 0.6073, 0.546], ["Hf", 0.8905, 0.3454, 0.6481], ["Hf", 0.6799, 0.3847, 0.8788], ["Hf", 0.0849, 0.4151, 0.7085], ["N", 0.258, 0.6594, 0.7319], ["O", 0.6436, 0.1203, 0.7427], ["O", 0.2022, 0.1848, 0.663], ["O", 0.6034, 0.2731, 0.8473], ["Al", 0.665, 0.1513, 0.8559], ["O", 0.0756, 0.6218, 0.8709], ["O", 0.693, 0.3921, 0.9402], ["O", 0.3962, 0.1997, 0.8549], ["N", 0.0333, 0.9151, 0.6041], ["N", 0.4109, 0.4419, 0.9653], ["N", 0.2066, 0.7697, 0.6423], ["Al", 0.6176, 0.8468, 0.6631], ["O", 0.6706, 0.0542, 0.8926], ["Al", 0.8708, 0.2331, 0.8677], ["Al", 0.3584, 0.9498, 0.7572], ["Al", 0.7465, 0.6329, 0.8845], ["Hf", 0.1319, 0.6322, 0.6485], ["O", 0.2251, 0.3457, 0.8091], ["N", 0.5738, 0.5934, 0.5994], ["O", 0.3985, 0.8958, 0.5116], ["O", 0.8855, 0.0973, 0.8827], ["Hf", 0.7833, 0.1072, 0.6302], ["N", 0.0966, 0.9327, 0.8261], ["O", 0.2717, 0.0627, 0.5445], ["Hf", 0.6744, 0.7242, 0.9552], ["O", 0.1124, 0.1476, 0.5926], ["O", 0.4516, 0.8201, 0.894], ["Hf", 0.6281, 0.0007, 0.7926], ["Hf", 0.5456, 0.5301, 0.9395], ["O", 0.745, 0.1046, 0.816], ["O", 0.8407, 0.2262, 0.7625], ["O", 0.1097, 0.1721, 0.7425], ["Hf", 0.9481, 0.1555, 0.7116], ["Al", 0.0796, 0.1686, 0.6419], ["Al", 0.7234, 0.4469, 0.7113], ["O", 0.3853, 0.8442, 0.787], ["Al", 0.8757, 0.3448, 0.5514], ["O", 0.6345, 0.5506, 0.6957], ["O", 0.2825, 0.1512, 0.9116], ["Al", 0.6017, 0.6585, 0.7271], ["O", 0.1901, 0.9806, 0.6507], ["Hf", 0.5997, 0.2645, 0.6385], ["O", 0.3245, 0.7755, 0.9655], ["Hf", 0.8033, 0.8473, 0.8356], ["N", 0.0833, 0.5724, 0.5959], ["O", 0.1439, 0.2976, 0.8988], ["O", 0.0801, 0.0839, 0.8998], ["Hf", 0.4802, 0.153, 0.7342], ["O", 0.0483, 0.7502, 0.7855], ["O", 0.9605, 0.8025, 0.8636], ["O", 0.5131, 0.6964, 0.9638], ["N", 0.642, 0.1314, 0.6053], ["Hf", 0.6505, 0.4589, 0.5717], ["O", 0.0505, 0.0741, 0.681], ["Al", 0.558, 0.5342, 0.6507], ["O", 0.7552, 0.513, 0.8649], ["O", 0.481, 0.0114, 0.7593], ["O", 0.6303, 0.781, 0.7084], ["O", 0.8115, 0.3349, 0.8401], ["O", 0.7654, 0.266, 0.6317], ["O", 0.868, 0.71, 0.5541], ["O", 0.2407, 0.7364, 0.8139], ["O", 0.4712, 0.0235, 0.9051], ["O", 0.2384, 0.5239, 0.6618], ["Al", 0.0956, 0.5889, 0.9246], ["Al", 0.3434, 0.4487, 0.643], ["Hf", 0.3314, 0.8999, 0.6504], ["Al", 0.3698, 0.9727, 0.5537], ["Hf", 0.3624, 0.2073, 0.6523], ["Al", 0.7355, 0.2172, 0.7283], ["O", 0.2212, 0.541, 0.9408], ["O", 0.8401, 0.6245, 0.6193], ["O", 0.0083, 0.726, 0.6587], ["O", 0.2525, 0.5319, 0.5312], ["O", 0.2304, 0.4531, 0.7343], ["Al", 0.2579, 0.7684, 0.5885], ["O", 0.8314, 0.7261, 0.7062], ["Hf", 0.7333, 0.2334, 0.9555], ["O", 0.8125, 0.6853, 0.9252], ["Al", 0.2646, 0.4118, 0.5545], ["Hf", 0.3455, 0.8252, 0.8485], ["N", 0.6547, 0.8748, 0.9448], ["O", 0.0367, 0.3767, 0.7663]]}, "structure_after_r2scan": {"lattice_angstrom": [[13.113, 0.0, 0.0], [0.0, 13.113, 0.0], [0.0, 0.0, 33.584]], "sites_fractional": [["In", 0.9825, 0.0071, 0.4806], ["In", 0.2715, 0.1793, 0.5022], ["In", 0.0131, 0.4807, 0.4741], ["In", 0.2795, 0.7887, 0.4923], ["In", 0.5332, 0.9565, 0.483], ["In", 0.6961, 0.2579, 0.4945], ["In", 0.4966, 0.4854, 0.4767], ["In", 0.834, 0.7686, 0.497], ["Sb", 0.1523, 0.3474, 0.4426], ["Sb", 0.4017, 0.1065, 0.4422], ["Sb", 0.1311, 0.8851, 0.4411], ["Sb", 0.3702, 0.6339, 0.4422], ["Sb", 0.6286, 0.3761, 0.4301], ["Sb", 0.8544, 0.1469, 0.4428], ["Sb", 0.6597, 0.8407, 0.4367], ["Sb", 0.89, 0.628, 0.4367], ["In", 0.0025, 0.2551, 0.3933], ["In", 0.2575, 0.0058, 0.3913], ["In", 0.0098, 0.7579, 0.3896], ["In", 0.2401, 0.4943, 0.3922], ["In", 0.4945, 0.2444, 0.3888], ["In", 0.7507, 0.003, 0.3925], ["In", 0.5023, 0.75, 0.391], ["In", 0.7599, 0.5119, 0.3881], ["Sb", 0.125, 0.125, 0.3416], ["Sb", 0.375, 0.375, 0.3416], ["Sb", 0.125, 0.625, 0.3416], ["Sb", 0.375, 0.875, 0.3416], ["Sb", 0.625, 0.125, 0.3416], ["Sb", 0.875, 0.375, 0.3416], ["Sb", 0.625, 0.625, 0.3416], ["Sb", 0.875, 0.875, 0.3416], ["In", 0.0, 0.0, 0.2928], ["In", 0.25, 0.25, 0.2928], ["In", 0.0, 0.5, 0.2928], ["In", 0.25, 0.75, 0.2928], ["In", 0.5, 0.0, 0.2928], ["In", 0.75, 0.25, 0.2928], ["In", 0.5, 0.5, 0.2928], ["In", 0.75, 0.75, 0.2928], ["Sb", 0.125, 0.375, 0.244], ["Sb", 0.375, 0.125, 0.244], ["Sb", 0.125, 0.875, 0.244], ["Sb", 0.375, 0.625, 0.244], ["Sb", 0.625, 0.375, 0.244], ["Sb", 0.875, 0.125, 0.244], ["Sb", 0.625, 0.875, 0.244], ["Sb", 0.875, 0.625, 0.244], ["In", 0.0, 0.25, 0.1952], ["In", 0.25, 0.0, 0.1952], ["In", 0.0, 0.75, 0.1952], ["In", 0.25, 0.5, 0.1952], ["In", 0.5, 0.25, 0.1952], ["In", 0.75, 0.0, 0.1952], ["In", 0.5, 0.75, 0.1952], ["In", 0.75, 0.5, 0.1952], ["Sb", 0.125, 0.125, 0.1464], ["Sb", 0.375, 0.375, 0.1464], ["Sb", 0.125, 0.625, 0.1464], ["Sb", 0.375, 0.875, 0.1464], ["Sb", 0.625, 0.125, 0.1464], ["Sb", 0.875, 0.375, 0.1464], ["Sb", 0.625, 0.625, 0.1464], ["Sb", 0.875, 0.875, 0.1464], ["In", 0.9963, 0.0021, 0.0998], ["In", 0.2492, 0.2528, 0.0958], ["In", 0.007, 0.494, 0.0967], ["In", 0.2438, 0.7545, 0.1006], ["In", 0.4954, 0.0096, 0.0964], ["In", 0.7546, 0.2407, 0.0959], ["In", 0.5051, 0.4978, 0.0993], ["In", 0.749, 0.7447, 0.0959], ["Sb", 0.1249, 0.3711, 0.042], ["Sb", 0.3824, 0.1456, 0.0431], ["Sb", 0.1177, 0.873, 0.0509], ["Sb", 0.3563, 0.6118, 0.0561], ["Sb", 0.6245, 0.3724, 0.051], ["Sb", 0.8636, 0.0964, 0.0471], ["Sb", 0.6128, 0.8715, 0.0478], ["Sb", 0.8681, 0.6004, 0.0475], ["In", 0.9942, 0.2261, 0.0021], ["In", 0.2165, 0.036, 0.0127], ["In", 0.9942, 0.7345, 0.0071], ["In", 0.2763, 0.4819, 0.9968], ["In", 0.4834, 0.302, 0.9913], ["In", 0.7518, 0.9439, 0.9884], ["In", 0.4462, 0.7618, 0.0113], ["In", 0.7685, 0.4514, 0.9943], ["N", 0.7757, 0.4453, 0.7605], ["O", 0.0407, 0.0312, 0.5407], ["Hf", 0.9999, 0.8989, 0.7708], ["N", 0.1833, 0.1599, 0.8333], ["Al", 0.5037, 0.2158, 0.8201], ["N", 0.5236, 0.4415, 0.5358], ["O", 0.7933, 0.0784, 0.9554], ["O", 0.8308, 0.4678, 0.676], ["O", 0.1488, 0.3604, 0.5618], ["Hf", 0.8994, 0.6158, 0.6728], ["O", 0.1179, 0.1861, 0.4986], ["O", 0.5559, 0.2166, 0.525], ["O", 0.7202, 0.9265, 0.7437], ["Al", 0.759, 0.7868, 0.7377], ["O", 0.3584, 0.3308, 0.6725], ["Al", 0.0375, 0.3778, 0.8977], ["O", 0.0297, 0.4063, 0.8468], ["O", 0.4292, 0.5234, 0.6709], ["Al", 0.8838, 0.1067, 0.7962], ["Hf", 0.4338, 0.5636, 0.5693], ["O", 0.4782, 0.6499, 0.738], ["O", 0.9043, 0.9713, 0.8185], ["O", 0.8479, 0.9077, 0.8946], ["O", 0.0871, 0.3422, 0.6442], ["Hf", 0.8933, 0.3742, 0.7888], ["O", 0.6857, 0.3143, 0.7009], ["Al", 0.7138, 0.0199, 0.7059], ["Hf", 0.7466, 0.562, 0.7994], ["Al", 0.4202, 0.7265, 0.9264], ["O", 0.709, 0.8142, 0.5442], ["N", 0.229, 0.797, 0.8848], ["O", 0.4925, 0.0185, 0.5672], ["O", 0.416, 0.5983, 0.9072], ["O", 0.9411, 0.1898, 0.6348], ["N", 0.6615, 0.8934, 0.8334], ["Al", 0.3394, 0.4859, 0.9164], ["Al", 0.0331, 0.5307, 0.8312], ["O", 0.2245, 0.9751, 0.9536], ["N", 0.6736, 0.973, 0.6587], ["O", 0.067, 0.8999, 0.7162], ["N", 0.9763, 0.1995, 0.8228], ["O", 0.5602, 0.0937, 0.8253], ["O", 0.2544, 0.0184, 0.7676], ["O", 0.4963, 0.8715, 0.6464], ["Al", 0.588, 0.108, 0.5539], ["O", 0.6317, 0.6527, 0.9036], ["O", 0.4354, 0.6848, 0.8316], ["Hf", 0.7333, 0.6936, 0.5832], ["O", 0.3171, 0.9242, 0.706], ["O", 0.9649, 0.3065, 0.6987], ["O", 0.3604, 0.525, 0.7954], ["N", 0.4715, 0.2513, 0.6018], ["Al", 0.0695, 0.1939, 0.87], ["O", 0.3379, 0.4211, 0.8715], ["N", 0.5525, 0.4565, 0.8862], ["O", 0.1363, 0.5427, 0.795], ["Hf", 0.3672, 0.6831, 0.7735], ["Al", 0.4662, 0.3071, 0.5515], ["Hf", 0.9968, 0.9713, 0.8696], ["O", 0.8307, 0.9965, 0.5838], ["O", 0.7403, 0.3359, 0.5462], ["O", 0.7499, 0.2262, 0.8919], ["Al", 0.7569, 0.9422, 0.5417], ["O", 0.5966, 0.5325, 0.8105], ["O", 0.7787, 0.6947, 0.8381], ["O", 0.603, 0.2161, 0.9696], ["O", 0.6147, 0.4135, 0.6302], ["Hf", 0.274, 0.2769, 0.8616], ["O", 0.8484, 0.303, 0.9855], ["Hf", 0.187, 0.8274, 0.9392], ["Hf", 0.9373, 0.7865, 0.9226], ["Al", 0.0752, 0.4154, 0.5982], ["O", 0.7569, 0.5497, 0.5551], ["Al", 0.3764, 0.0778, 0.8798], ["Hf", 0.1129, 0.6334, 0.7479], ["N", 0.0469, 0.5464, 0.6995], ["O", 0.6615, 0.0261, 0.522], ["Hf", 0.0877, 0.8551, 0.6572], ["O", 0.0478, 0.8968, 0.9211], ["N", 0.2911, 0.8992, 0.586], ["N", 0.3579, 0.4465, 0.5914], ["O", 0.3445, 0.3089, 0.5272], ["Al", 0.3155, 0.5365, 0.7055], ["N", 0.9319, 0.411, 0.5943], ["Al", 0.2103, 0.0254, 0.8177], ["N", 0.527, 0.1579, 0.6715], ["Hf", 0.4706, 0.538, 0.8411], ["O", 0.9067, 0.4451, 0.5175], ["O", 0.948, 0.0475, 0.7542], ["O", 0.7019, 0.6743, 0.7622], ["Hf", 0.1184, 0.765, 0.8404], ["O", 0.3841, 0.037, 0.6361], ["N", 0.067, 0.7077, 0.9491], ["O", 0.1265, 0.1429, 0.9782], ["O", 0.0256, 0.4779, 0.9296], ["Hf", 0.9276, 0.5619, 0.5618], ["Hf", 0.5839, 0.9231, 0.8914], ["O", 0.8698, 0.824, 0.9764], ["O", 0.3209, 0.9826, 0.8467], ["Al", 0.1808, 0.0936, 0.933], ["O", 0.3456, 0.1343, 0.7101], ["Hf", 0.1656, 0.0034, 0.5892], ["O", 0.4788, 0.251, 0.7722], ["O", 0.0433, 0.5896, 0.5183], ["O", 0.6695, 0.5716, 0.9758], ["O", 0.931, 0.2248, 0.5419], ["Al", 0.2458, 0.4603, 0.7864], ["O", 0.3694, 0.6922, 0.5801], ["N", 0.8823, 0.9135, 0.5161], ["Al", 0.7979, 0.0292, 0.9066], ["Al", 0.9512, 0.9456, 0.5652], ["N", 0.806, 0.1185, 0.6906], ["O", 0.1943, 0.7301, 0.5419], ["Hf", 0.206, 0.0658, 0.7046], ["O", 0.9168, 0.5328, 0.8046], ["Hf", 0.1099, 0.2441, 0.79], ["O", 0.8594, 0.82, 0.775], ["O", 0.965, 0.2659, 0.9014], ["Hf", 0.5422, 0.0298, 0.6317], ["O", 0.697, 0.7686, 0.6286], ["Al", 0.0509, 0.1725, 0.5431], ["Al", 0.1572, 0.5987, 0.5447], ["Hf", 0.888, 0.3391, 0.6454], ["Hf", 0.6863, 0.3809, 0.8761], ["Hf", 0.0971, 0.4004, 0.7049], ["N", 0.2562, 0.6485, 0.7294], ["O", 0.65, 0.1151, 0.7397], ["O", 0.217, 0.175, 0.6566], ["O", 0.6082, 0.2699, 0.8446], ["Al", 0.6711, 0.1479, 0.8527], ["O", 0.0798, 0.618, 0.8687], ["O", 0.7046, 0.3882, 0.9371], ["O", 0.4022, 0.1946, 0.8522], ["N", 0.042, 0.9092, 0.6035], ["N", 0.4143, 0.4369, 0.9622], ["N", 0.2161, 0.7584, 0.6395], ["Al", 0.6261, 0.8398, 0.6606], ["O", 0.676, 0.0501, 0.8891], ["Al", 0.8763, 0.2286, 0.8652], ["Al", 0.3639, 0.9454, 0.7542], ["Al", 0.751, 0.6292, 0.8812], ["Hf", 0.1415, 0.6214, 0.6473], ["O", 0.2282, 0.3424, 0.8084], ["N", 0.5745, 0.5871, 0.5987], ["O", 0.3955, 0.8969, 0.509], ["O", 0.8904, 0.0929, 0.8794], ["Hf", 0.7946, 0.1055, 0.6272], ["N", 0.1027, 0.9289, 0.823], ["O", 0.277, 0.0668, 0.546], ["Hf", 0.6838, 0.7215, 0.9526], ["O", 0.1138, 0.1549, 0.59], ["O", 0.4577, 0.8161, 0.8907], ["Hf", 0.6336, 0.9959, 0.7894], ["Hf", 0.5505, 0.5287, 0.9373], ["O", 0.7516, 0.1024, 0.8126], ["O", 0.8488, 0.2247, 0.7593], ["O", 0.1209, 0.1738, 0.7393], ["Hf", 0.9534, 0.1521, 0.7091], ["Al", 0.0869, 0.1949, 0.6389], ["Al", 0.7264, 0.4422, 0.7098], ["O", 0.3883, 0.8395, 0.7843], ["Al", 0.8781, 0.3422, 0.5496], ["O", 0.6355, 0.5448, 0.6952], ["O", 0.2872, 0.1476, 0.909], ["Al", 0.6047, 0.6549, 0.7258], ["O", 0.196, 0.9719, 0.6502], ["Hf", 0.6041, 0.2575, 0.6356], ["O", 0.3307, 0.7731, 0.9623], ["Hf", 0.81, 0.8428, 0.8323], ["N", 0.0929, 0.5604, 0.5946], ["O", 0.1482, 0.2956, 0.8953], ["O", 0.0857, 0.0802, 0.8968], ["Hf", 0.4865, 0.1474, 0.731], ["O", 0.0567, 0.7481, 0.7805], ["O", 0.9657, 0.7987, 0.8602], ["O", 0.5206, 0.6963, 0.9614], ["N", 0.6508, 0.1246, 0.6019], ["Hf", 0.6507, 0.4571, 0.5719], ["O", 0.0601, 0.0908, 0.6761], ["Al", 0.5594, 0.5284, 0.6504], ["O", 0.76, 0.5096, 0.8614], ["O", 0.487, 0.0061, 0.7562], ["O", 0.6372, 0.7746, 0.7058], ["O", 0.8168, 0.3307, 0.8377], ["O", 0.7656, 0.2649, 0.6272], ["O", 0.8762, 0.7036, 0.5508], ["O", 0.2462, 0.7323, 0.8119], ["O", 0.4763, 0.02, 0.9027], ["O", 0.2376, 0.5031, 0.6625], ["Al", 0.1001, 0.5847, 0.9223], ["Al", 0.3478, 0.4357, 0.6431], ["Hf", 0.3415, 0.8922, 0.6482], ["Al", 0.3712, 0.9719, 0.5528], ["Hf", 0.3714, 0.1967, 0.6487], ["Al", 0.7415, 0.2128, 0.7265], ["O", 0.226, 0.5362, 0.9377], ["O", 0.8554, 0.6227, 0.6168], ["O", 0.021, 0.715, 0.6606], ["O", 0.2639, 0.5278, 0.5283], ["O", 0.2371, 0.4408, 0.734], ["Al", 0.261, 0.7655, 0.5859], ["O", 0.8387, 0.7177, 0.7045], ["Hf", 0.7403, 0.2302, 0.9527], ["O", 0.8187, 0.6811, 0.9213], ["Al", 0.2694, 0.406, 0.5513], ["Hf", 0.3513, 0.8215, 0.8456], ["N", 0.6616, 0.8715, 0.9409], ["O", 0.0434, 0.3709, 0.7621]]}, "definitions": "The barrier for holes is the channel's valence edge less the insulator's, and that for electrons is the insulator's conduction edge less the channel's. By our own rule, the glass's valence edge passes over one filled level for every 20 anions, which in oxides usually puts it 0.2 to 0.7 eV under the highest, and with nitrogen can put it further. Its conduction edge passes over up to as many empty levels that are spread over fewer than ten atoms.", "notes_on_the_results": {"caveats": ["The channel has next to no gap in this calculation, and any that the real one has would lower the barrier for electrons."]}, "run_times": ["r²SCAN and HSE06 on the channel's crystal in our DFT code (8 atoms): 59 s on 16 vCPUs (AMD EPYC).", "melt, quench and vibrations of the glass with PET-MAD, 6 runs (114 atoms): 3,104 to 4,281 s each on 4 vCPUs (AMD EPYC).", "r²SCAN relaxation of the glass in our DFT code, 6 runs (114 atoms): 205 to 747 s each on 16 vCPUs (Intel Xeon).", "levels of the glass in our DFT code, once with HSE06 and twice with dielectric-dependent PBE0, 6 runs (114 atoms): 409 to 640 s each on 16 vCPUs (AMD EPYC).", "melt and quench of the insulator on the channel with PET-MAD, 10 runs (296 atoms): 1,260 to 3,901 s each on 16 vCPUs (AMD EPYC).", "r²SCAN relaxation of the stack in our DFT code, 10 runs (296 atoms): 622 to 1,046 s each on 16 vCPUs (AMD EPYC, Intel Xeon)."]}